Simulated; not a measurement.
{"material": "amorphous SiO₂/largely crystalline HfO₂ with an oxide layer of 50% Na and 50% Ti", "family": "dipole layers between amorphous silica and largely crystalline hafnia", "design": {"dopant": "Ti", "codopant": "Na", "share": 50}, "added_cations_1e14_per_cm2": {"Na": 3.63, "Ti": 3.63}, "method": "Learned potentials made this structure. NEP89 quenched the two films, and PET-MAD relaxed them, and then, with every mass set to 25 u, melted the middle of the stack at 5000 K, held it at 3200 K for 4.5 ps, cooled it to 1400 K in 9 ps and then to 100 K, and relaxed it. r²SCAN at 500 eV (PAW, Γ point, dipole correction) then relaxed it for up to 12 steps, towards 0.12 eV/Å. Atoms tagged 0 stayed where the potentials put them, and those tagged 2 moved as one body. The undoped stacks' and crystalline oxides' values were calculated beforehand in the DFT code, with the same PAW files. A threshold shift is the vacuum step of a blank, which is the same stack with a layer of HfO₂, less this stack's.", "check_against_measurements": "This method missed its check: for six elements, differences between mean shifts were 0.32 V off, where 0.25 was allowed and predicting no change gives 0.44. That supports a large change's direction, and not its size. The other quantities are unchecked. No measured shift was compared for Na. Measured with Ti alone, in other stacks: about +0.25 V for 1 nm of its oxide (Maeng et al., Applied Physics Letters 96, 082905, 2010).", "limits": "There is no silicon channel, gate metal or fixed charge, and the layer was put at the interface by hand. The potentials have no explicit long-range electrostatics. PET-MAD's energies favour large dipoles more than r²SCAN's do, so it probably exaggerates differences between layers. The slab's free faces can set its gap. The melt's height is fixed by an assumed volume for each oxide, which the added thickness mostly repeats.", "note": "This is one small glass. Its step scatters from glass to glass by 0.6 to 1.2 V, depending on the layer, so only the mean of many is a prediction. A state's shares are as the DFT code divides it among the atoms, and another division would give other shares.", "zero_of_the_shifts": "The blank only adds HfO₂ to HfO₂, which should shift nothing, yet its vacuum step lies 0.26 ± 0.05 V from that of the stack with no layer, for an unknown cause. So the zero of these shifts is unsure by about that much, and those from the blank were mostly more negative than the measured ones.", "threshold_shift_of_all_cells_V": {"mean": -0.97, "standard_error": 0.075, "cells": 127, "mean_from_the_stack_with_no_layer": -0.704}, "r2SCAN": {"vacuum_step_hafnia_less_silica_eV": -0.712, "slab_gap_eV": 2.641, "highest_filled_state_shares": {"O": 0.93, "Si": 0.06, "Hf": 0.0, "Na": 0.01, "Ti": 0.0}, "lowest_empty_state_shares": {"O": 0.21, "Si": 0.01, "Hf": 0.02, "Na": 0.0, "Ti": 0.76}, "threshold_shift_V": -0.75, "largest_force_left_eV_per_angstrom": 0.106, "dopants": {"Na": {"effective_coordination_number": 3.76, "oxygen_bond_angstrom": 2.338, "share_of_its_oxygens_on_Si": 0.6, "share_of_its_oxygens_on_Hf": 0.6}, "Ti": {"effective_coordination_number": 4.29, "oxygen_bond_angstrom": 1.871, "share_of_its_oxygens_on_Si": 0.29, "share_of_its_oxygens_on_Hf": 0.65}}, "Si_O_Si_bridges": 43, "oxygens_on_one_Si": 10, "O_O_bonds": 0}, "structure_from_the_learned_potentials": {"cell_angstrom": [10.5, 10.5, 29.0], "elements": "O Si O O O O O O O O O O O Si Si Si O O Si Si O O O O Si Si O Si Si O Si O Si O O O O Si O Si Si O O O Si O O O O O Si O O O O O O O Si O Si O Si O O Si Si Si Si O O O Hf O O Hf Hf O O O O O O O O O O O O Hf O O O Hf O Hf O O O O O O Hf O Hf O O Hf Hf Hf O O Hf O O O Hf Hf O O O O Hf O Hf Hf O Hf O Hf O Hf O O Hf Hf O O O Hf O O O Hf Na O O O Na O O O Na Na Ti Ti Ti Ti O O O O", "tags": "011001110001000011001101111100011001001110000010100101100001111000110011111211222221112122211112112122211122112122221122112121221122211222111212111111111111111111", "positions_angstrom": [[9.02, 7.674, 6.295], [8.304, 5.601, 13.211], [3.187, 7.698, 10.881], [6.569, 7.898, 8.905], [5.704, 0.952, 7.947], [10.28, 9.168, 12.537], [7.296, 8.494, 16.183], [2.599, 1.52, 10.138], [7.184, 9.766, 6.357], [5.627, 4.313, 5.729], [6.888, 3.154, 7.614], [8.208, 1.994, 10.97], [9.786, 10.264, 6.255], [10.114, 6.482, 6.633], [3.222, 9.884, 6.575], [6.782, 3.162, 5.985], [8.49, 8.228, 10.791], [2.234, 7.764, 13.291], [4.653, 4.762, 6.995], [9.652, 3.538, 6.27], [5.679, 6.07, 10.618], [0.534, 7.315, 10.707], [3.261, 10.345, 8.127], [5.875, 2.374, 10.009], [5.453, 5.926, 12.203], [1.875, 7.893, 9.931], [1.654, 9.465, 9.891], [9.834, 7.888, 11.64], [9.175, 4.836, 8.892], [6.327, 1.685, 5.495], [5.993, 0.391, 6.423], [2.058, 3.161, 13.251], [10.42, 9.941, 13.97], [0.166, 2.249, 6.128], [3.303, 5.57, 6.57], [0.327, 3.644, 19.816], [5.41, 5.811, 7.96], [2.508, 6.942, 6.987], [4.0, 9.712, 12.628], [6.772, 1.241, 10.79], [7.681, 8.935, 9.562], [2.224, 7.022, 8.58], [3.272, 8.268, 6.495], [9.987, 6.098, 8.225], [8.67, 9.215, 6.786], [1.891, 0.118, 5.954], [7.013, 10.313, 10.07], [4.352, 3.371, 7.831], [5.832, 10.119, 14.491], [10.084, 5.055, 5.823], [0.534, 0.724, 6.657], [9.744, 4.173, 10.288], [1.067, 7.062, 6.276], [4.29, 1.652, 13.825], [4.718, 4.518, 12.508], [8.748, 9.251, 8.407], [8.274, 3.358, 5.414], [9.363, 3.619, 7.853], [5.638, 2.512, 8.42], [0.071, 3.052, 15.043], [5.037, 0.315, 13.285], [4.687, 7.198, 12.868], [9.108, 3.218, 11.471], [4.597, 10.316, 5.855], [0.81, 0.624, 8.287], [6.348, 6.304, 9.16], [0.686, 2.397, 13.692], [3.503, 8.19, 12.377], [2.168, 0.381, 9.177], [7.698, 5.417, 9.156], [0.831, 0.782, 13.878], [10.339, 2.625, 12.31], [7.329, 7.821, 18.089], [5.431, 8.584, 18.057], [7.265, 8.878, 19.85], [2.048, 0.77, 23.154], [0.349, 7.526, 18.508], [0.248, 6.112, 19.859], [3.797, 7.169, 23.585], [3.797, 9.976, 23.526], [7.296, 9.978, 23.534], [7.299, 1.919, 23.584], [3.798, 4.726, 23.531], [3.844, 0.893, 19.824], [9.57, 6.047, 17.554], [3.75, 3.564, 19.897], [9.038, 4.773, 21.578], [3.834, 6.133, 19.784], [9.047, 7.494, 21.77], [9.047, 0.772, 23.156], [5.546, 10.021, 21.572], [1.973, 8.762, 18.061], [0.926, 5.878, 15.424], [5.54, 10.219, 19.468], [4.688, 5.819, 17.481], [2.048, 6.021, 23.158], [7.368, 3.714, 19.932], [5.466, 0.884, 17.765], [9.037, 10.022, 21.572], [7.062, 1.996, 16.059], [7.296, 4.729, 23.539], [5.547, 4.773, 21.577], [5.549, 0.771, 23.158], [8.561, 5.421, 14.799], [5.554, 4.851, 19.406], [0.32, 8.875, 20.004], [3.798, 1.917, 23.584], [0.298, 3.357, 22.058], [3.877, 2.161, 18.276], [2.021, 4.847, 19.512], [2.045, 4.768, 21.576], [2.591, 3.851, 17.647], [3.8, 8.607, 22.055], [2.048, 2.242, 21.766], [5.548, 7.494, 21.772], [2.045, 10.017, 21.571], [3.671, 7.592, 18.386], [9.101, 4.725, 19.364], [0.296, 9.976, 23.524], [0.299, 7.169, 23.584], [9.187, 8.625, 18.108], [7.248, 0.969, 19.581], [0.298, 8.606, 22.054], [1.996, 6.244, 17.953], [7.298, 3.362, 22.061], [9.001, 10.312, 19.408], [7.299, 7.17, 23.586], [3.798, 3.358, 22.058], [9.396, 6.697, 12.7], [9.802, 4.636, 16.092], [0.3, 1.918, 23.583], [9.046, 6.023, 23.161], [5.55, 2.244, 21.772], [2.336, 1.051, 17.779], [7.429, 0.018, 15.73], [5.549, 6.022, 23.162], [9.048, 2.246, 21.77], [0.297, 4.727, 23.529], [3.767, 8.893, 19.939], [1.969, 10.357, 19.408], [5.645, 3.376, 18.031], [2.048, 7.491, 21.768], [0.182, 0.809, 19.363], [7.297, 8.611, 22.058], [0.216, 1.777, 17.335], [8.927, 3.52, 17.611], [0.526, 8.873, 15.079], [3.808, 4.296, 15.176], [9.091, 7.674, 15.273], [6.821, 6.166, 13.046], [8.427, 0.514, 17.486], [6.09, 0.891, 12.191], [5.407, 7.872, 15.046], [1.66, 3.304, 10.705], [1.743, 7.449, 14.991], [7.142, 2.127, 17.849], [3.212, 5.272, 16.606], [3.815, 3.378, 13.653], [8.94, 10.311, 14.492], [7.196, 6.034, 18.943], [3.258, 7.288, 15.946], [8.287, 4.193, 12.447]]}, "structure_after_r2SCAN": {"cell_angstrom": [10.5, 10.5, 29.0], "elements": "O Si O O O O O O O O O O O Si Si Si O O Si Si O O O O Si Si O Si Si O Si O Si O O O O Si O Si Si O O O Si O O O O O Si O O O O O O O Si O Si O Si O O Si Si Si Si O O O Hf O O Hf Hf O O O O O O O O O O O O Hf O O O Hf O Hf O O O O O O Hf O Hf O O Hf Hf Hf O O Hf O O O Hf Hf O O O O Hf O Hf Hf O Hf O Hf O Hf O O Hf Hf O O O Hf O O O Hf Na O O O Na O O O Na Na Ti Ti Ti Ti O O O O", "tags": "011001110001000011001101111100011001001110000010100101100001111000110011111211222221112122211112112122211122112122221122112121221122211222111212111111111111111111", "positions_angstrom": [[9.02, 7.674, 6.295], [8.345, 5.546, 13.197], [3.227, 7.704, 10.844], [6.569, 7.898, 8.905], [5.704, 0.952, 7.947], [10.316, 9.118, 12.511], [7.402, 8.478, 16.122], [2.614, 1.531, 10.115], [7.184, 9.766, 6.357], [5.627, 4.313, 5.729], [6.888, 3.154, 7.614], [8.239, 1.976, 10.918], [9.786, 10.264, 6.255], [10.114, 6.482, 6.633], [3.222, 9.884, 6.575], [6.782, 3.162, 5.985], [8.507, 8.203, 10.774], [2.272, 7.782, 13.242], [4.653, 4.762, 6.995], [9.652, 3.538, 6.27], [5.693, 6.065, 10.613], [0.562, 7.291, 10.685], [3.261, 10.345, 8.127], [5.882, 2.368, 10.004], [5.488, 5.889, 12.195], [1.894, 7.898, 9.928], [1.657, 9.466, 9.888], [9.855, 7.85, 11.615], [9.175, 4.836, 8.892], [6.327, 1.685, 5.495], [5.993, 0.391, 6.423], [2.121, 3.132, 13.169], [10.499, 9.913, 13.925], [0.166, 2.249, 6.128], [3.303, 5.57, 6.57], [0.446, 3.655, 19.738], [5.41, 5.811, 7.96], [2.508, 6.942, 6.987], [4.083, 9.686, 12.588], [6.793, 1.238, 10.775], [7.687, 8.924, 9.564], [2.224, 7.022, 8.58], [3.272, 8.268, 6.495], [9.987, 6.098, 8.225], [8.67, 9.215, 6.786], [1.891, 0.118, 5.954], [7.013, 10.297, 10.073], [4.352, 3.371, 7.831], [5.908, 10.092, 14.455], [10.084, 5.055, 5.823], [0.534, 0.724, 6.657], [9.752, 4.176, 10.28], [1.067, 7.062, 6.276], [4.302, 1.596, 13.835], [4.756, 4.474, 12.453], [8.748, 9.251, 8.407], [8.274, 3.358, 5.414], [9.363, 3.619, 7.853], [5.638, 2.512, 8.42], [0.151, 3.011, 14.963], [5.092, 0.294, 13.272], [4.714, 7.156, 12.853], [9.147, 3.182, 11.446], [4.597, 10.316, 5.855], [0.81, 0.624, 8.287], [6.348, 6.304, 9.16], [0.761, 2.35, 13.615], [3.559, 8.173, 12.345], [2.168, 0.381, 9.177], [7.698, 5.417, 9.156], [0.932, 0.737, 13.796], [10.393, 2.573, 12.247], [7.43, 7.821, 18.032], [5.536, 8.586, 17.982], [7.37, 8.892, 19.779], [2.163, 0.795, 23.079], [0.463, 7.525, 18.438], [0.362, 6.129, 19.794], [3.912, 7.194, 23.511], [3.912, 10.001, 23.452], [7.411, 10.003, 23.46], [7.414, 1.944, 23.51], [3.913, 4.752, 23.457], [3.955, 0.912, 19.756], [9.72, 6.027, 17.47], [3.867, 3.579, 19.819], [9.153, 4.798, 21.503], [3.95, 6.152, 19.717], [9.162, 7.52, 21.696], [9.162, 0.798, 23.082], [5.661, 10.046, 21.498], [2.089, 8.764, 17.985], [1.052, 5.838, 15.353], [5.644, 10.225, 19.4], [4.79, 5.8, 17.406], [2.163, 6.046, 23.084], [7.481, 3.742, 19.859], [5.567, 0.869, 17.686], [9.152, 10.047, 21.498], [7.162, 1.98, 15.972], [7.41, 4.754, 23.465], [5.662, 4.798, 21.503], [5.664, 0.796, 23.083], [8.649, 5.389, 14.775], [5.667, 4.848, 19.332], [0.434, 8.897, 19.924], [3.912, 1.942, 23.51], [0.413, 3.382, 21.984], [3.985, 2.158, 18.208], [2.13, 4.853, 19.445], [2.16, 4.794, 21.501], [2.691, 3.856, 17.586], [3.914, 8.632, 21.981], [2.163, 2.267, 21.692], [5.663, 7.519, 21.698], [2.16, 10.042, 21.496], [3.785, 7.597, 18.322], [9.218, 4.725, 19.286], [0.41, 10.002, 23.449], [0.414, 7.194, 23.51], [9.292, 8.601, 18.05], [7.352, 0.988, 19.494], [0.413, 8.631, 21.98], [2.114, 6.247, 17.884], [7.413, 3.387, 21.987], [9.118, 10.308, 19.334], [7.414, 7.196, 23.512], [3.913, 3.383, 21.983], [9.419, 6.638, 12.644], [9.919, 4.6, 16.032], [0.414, 1.943, 23.509], [9.161, 6.048, 23.087], [5.665, 2.27, 21.698], [2.45, 1.05, 17.701], [7.525, -0.0, 15.669], [5.664, 6.047, 23.088], [9.163, 2.271, 21.696], [0.412, 4.752, 23.455], [3.876, 8.916, 19.86], [2.079, 10.36, 19.33], [5.759, 3.368, 17.961], [2.163, 7.516, 21.694], [0.284, 0.812, 19.261], [7.412, 8.636, 21.984], [0.322, 1.724, 17.211], [9.056, 3.502, 17.542], [0.593, 8.856, 15.047], [3.871, 4.26, 15.113], [9.184, 7.627, 15.241], [6.855, 6.101, 13.042], [8.522, 0.477, 17.407], [6.126, 0.921, 12.189], [5.491, 7.862, 15.024], [1.738, 3.34, 10.734], [1.83, 7.437, 14.955], [7.231, 2.107, 17.768], [3.303, 5.271, 16.547], [3.874, 3.333, 13.612], [9.029, 10.334, 14.425], [7.309, 6.026, 18.833], [3.36, 7.283, 15.872], [8.331, 4.125, 12.457]]}, "run_times": ["melt and quench of 2 cells with the learned potential PET-MAD, 64 runs (162 atoms): 1,758 to 5,861 s each on 4 vCPUs (AMD EPYC, Intel Xeon).", "r²SCAN relaxation, 127 runs (162 atoms): 90 to 885 s each on 16 vCPUs (AMD EPYC, Intel Xeon).", "HSE06 single point, 4 runs (162 atoms): 445 to 780 s each on 16 vCPUs (AMD EPYC, Intel Xeon)."]}